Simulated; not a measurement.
{"material": "Ba₀.₅Sr₀.₅Sn₀.₂₅Ti₀.₇₅O₃/KSbO₃ on Ba₀.₅Sr₀.₅Sn₀.₂₅Ti₀.₇₅O₃(001)", "family": "junctions of perovskite oxides", "design": {"substrate": "Ba0.5Sr0.5Sn0.25Ti0.75O3", "face": "001", "first": "Ba0.5Sr0.5Sn0.25Ti0.75O3", "second": "KSbO3"}, "method": "PAW at 520 eV. Each layer is relaxed in r²SCAN as a strained bulk crystal. Its band edges are those of a dielectric-dependent hybrid, which is PBE0 with its share of exact exchange set once to the inverse of the layer's electronic permittivity in r²SCAN. r²SCAN adds the shifts from a finer k-mesh and from spin–orbit coupling. The potentials at the atoms of an r²SCAN superlattice line up the two layers, whose middles are held while the interfaces relax, and the barriers are the mean of its two interfaces'.", "check_against_measurements": {"summary": "The barrier for holes was compared with five measured junctions (Schafranek et al., 2011; Treske et al., 2015; Baniecki et al., 2017; Kim et al., 2019; Hoffmann et al., 2026), which are too few for a verdict. Two of the five are photoemission values that their authors think 0.3 and 0.4 eV too small, and two more junctions were left out since laboratories disagree. Its mean error was 0.58 eV in a value, more than the measured values' mean size of 0.34 eV, and 0.43 eV in a change between two junctions, which beats predicting no change (0.73 eV) only through one of the five. Two barriers calculated as 1.1 eV were measured as 0.16 and 0.30 eV, and one calculated as −0.54 eV as 0.15 eV. HSE06, which hadn't been chosen beforehand, did better on the same five, with 0.37 eV in a value and 0.16 eV in a change. The barrier for electrons did worse than predicting no change, with a mean error of 1.2 eV on six junctions, whose values were derived from valence offsets and gaps, or from tunnelling fits that their authors call underestimates (Kim et al., 2017 and 2019; Cho et al., 2021). Alloys and the gaps are unchecked.", "properties": {"barrier for holes": {"bar": "missed, with too few cases, an error in a change of 0.43 eV, against a bar of 0.35 and 0.73 for predicting no change, and an error in a value of 0.58 eV, against a bar of 0.17", "least_change_taken_as_resolved": "0.75 eV"}}, "failed": {"barrier for electrons": "an error in a change of 0.83 eV, against a bar of 0.13 and 0.27 for predicting no change"}}, "no_result": "A layer has next to no gap in r²SCAN, so it has no permittivity to set the hybrid by.", "run_times": ["r²SCAN relaxation of a strained layer in the DFT code, 4 runs (20 atoms): 36 to 46 s each on 16 vCPUs (AMD EPYC, Intel Xeon).", "r²SCAN bands and permittivity of a strained layer in the DFT code (20 atoms): 163 s on 16 vCPUs (Intel Xeon).", "r²SCAN bands and permittivity of a strained layer in the DFT code, with no result: 16 s on 16 vCPUs (Intel Xeon).", "r²SCAN relaxation of the superlattice (120 atoms): 337 s on 16 vCPUs (Intel Xeon)."]}